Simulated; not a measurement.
{"formula": "Ba3Sr3As2P4", "space_group": "P-62m", "property": "refractive index and optical absorption", "method": {"name": "r²SCAN+rVV10 by independent particles, moved to HSE06's gap, without excitons, local fields, phonons or spin–orbit coupling", "program": "dft", "known_error": "In our tests on 54 crystals with direct gaps over 1.2 eV, it missed the refractive index measured below the gap by 3% on average, while Abbe numbers were about a quarter too high, and absorption near the edge was often only half the measured."}, "notes": ["Local fields, which are strong in a molecule or a molecular ion, would lower the index most along its bonds, and can halve the birefringence.", "The onsets share the error of HSE06's gap. In our tests on 150 semiconductors to which it gave 1 to 4 eV, HSE06 missed the measured gap by 0.3 eV on average, and was up to about 1 eV too narrow in ionic ones."], "caution": "The crystal's structure or ground state is in some doubt; see the notes after the results.", "values": {"refractive_index_at_long_wavelengths": 2.66, "electronic_permittivity": 7.09, "refractive_index_at_589_nm": 3.32, "refractive_index_at_589_nm_by_polarisation": {"across c": 2.88, "along c": 4.07}, "birefringence_at_long_wavelengths": 0.472, "birefringence_at_589_nm": 1.184, "abbe_number": null, "onset_of_direct_absorption_at_1_per_μm_eV": 1.8, "onset_above_band_gap_eV": 0.66, "onset_of_direct_absorption_at_10_per_μm_eV": 2.08, "direct_absorption_at_589_nm_per_μm": 11, "efficiency_of_an_ideal_solar_cell_0.5_μm_thick_by_direct_absorption_percent": 17.6}, "structure": {"cell": {"a": 8.29, "c": 6.335}, "sites": [["Ba", "3f", 0.368, 0, 0], ["Sr", "3g", 0.6878, 0, 0.5], ["As", "2e", 0, 0, 0.1983], ["P", "4h", "1/3", "2/3", 0.3199]], "relaxed_in": "r²SCAN+rVV10", "starting_structure": "a calculated one from the Open Quantum Materials Database"}, "ground_state": {"method": "r²SCAN+rVV10", "program": "dft", "energy_above_hull_meV_per_atom": 11, "magnetic_order": "none"}, "notes_on_the_results": {"notes": ["Every transition is moved up by 0.45 eV, which makes the least direct gap 1.38 eV, as in HSE06. The band gap in HSE06 is 1.14 eV, and without phonons nothing is absorbed between the two.", "The transition across r²SCAN+rVV10's least direct gap, at A, is forbidden or nearly so: its Kane energy 2|p|²/m is under 0.01 eV. The first transition at that point whose mean Kane energy is 1 eV or more lies 1.96 eV higher.", "Direct absorption that is under 1 per μm, but can still matter in a thick piece, begins at the least direct gap of 1.38 eV.", "Some polarisation reaches 1 per μm at 1.68 eV, and at 1.90 eV all of them do, a spread of 0.22 eV. By axis, it is first reached at 1.90 eV across c and 1.68 eV along c.", "Up to 8 eV, the mean ε₂, smoothed by 0.1 eV, has peaks of 5.0 at 2.3 eV, 9.9 at 4.6 eV and 5.4 at 7.0 eV.", "Light of 589 nm lies above the direct gap, so the index there is the real part of a complex one, which we haven't tested and which can change fast with the wavelength. The mean index doesn't rise from 656 nm to 486, where it is 3.18 and 2.64, so it has no Abbe number.", "Sunlight (AM1.5G) offers 43.0 mA/cm² above the band gap of 1.14 eV, of which a film 500 nm thick on a mirror, with no reflection at its front, absorbs 23.1 by direct transitions. With only the radiative loss of a perfect absorber with that gap, a film's efficiency would be 17.6%.", "The remaining notes are on the crystal's structure and ground state.", "At its size, the gap in r²SCAN+rVV10 is typically 20 to 40% too narrow, by our tests, and can be under half the real one."]}, "run_times": {"this_property": ["HSE06 single point with band energies (12 atoms, 80 k-points, bands at 4 k-points): 38 s on 16 vCPUs (AMD EPYC).", "r²SCAN+rVV10 single point with independent-particle optics (12 atoms, 150 k-points, 151 bands, k·p interpolation between the k-points): 2.3 min on 4 vCPUs (Intel Xeon).", "r²SCAN+rVV10 single point with independent-particle optics (12 atoms, 150 k-points, 1 k-point for the optics, 50 empty bands): 74 s on 4 vCPUs (Intel Xeon).", "Together these used 24 vCPU-minutes."]}}